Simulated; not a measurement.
{"formula": "Ba5ZnIn2", "space_group": "Pbam", "property": "Bader charges", "method": {"name": "r²SCAN, with Bader's analysis of the density", "program": "our DFT code", "known_error": "In our tests on over 100 crystals, our DFT code's and VASP's mean charges of an element differed by 0.01 e in the median, and by about 0.3 e at most, in perchlorates, where our DFT code's match a calculation with all the electrons."}, "notes": ["Sites are numbered by element in the order of the structure's list, and are given only where an element's atoms differ by 0.05 e or more.", "A Bader charge is not an oxidation state: in a salt it's usually smaller, and in an alloy it also counts how the atoms share the space.", "Our own script averages the atoms' charges, and gives any maximum of the density on a bond between two like atoms of a non-metal or metalloid to those atoms.", "Electrons between the atoms, as in an electride, count as an atom's unless the density has a maximum there."], "structure": {"cell": {"a": 7.683, "b": 14.378, "c": 6.039}, "sites": [["Ba", "2a", 0, 0, 0], ["Ba", "4g", 0.1485, 0.2869, 0], ["Ba", "4h", 0.1584, 0.6084, 0.5], ["Zn", "2c", 0, 0.5, 0], ["In", "4h", 0.1297, 0.8733, 0.5]], "relaxed_in": "r²SCAN", "starting_structure": "a calculated one from the Alexandria database"}, "values": {"mean_charges_e": {"Ba": 0.95, "Zn": -1.4, "In": -1.67}, "charges_of_unlike_sites_e": {"Ba1": 1.02, "Ba2": 0.85, "Ba3": 1.01}, "mean_basin_volumes_Å3": {"Ba": 35.4, "Zn": 44.8, "In": 55.9}}, "ground_state": {"method": "r²SCAN", "program": "our DFT code", "energy_above_hull_meV_per_atom": 56, "magnetic_order": "none"}, "run_times": {"this_property": ["Our DFT code, r²SCAN single point with Bader charges (16 atoms, 144 k-points): 26 s on 16 vCPUs (AMD EPYC)."]}}